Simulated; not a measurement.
{"formula": "Rb2NpI4Cl2", "space_group": "C2/m", "property": "magnetic ground state among collinear orders", "method": {"name": "r²SCAN+rVV10", "program": "dft", "known_error": "On compounds of Ce, Yb and the actinides in our tests, it told rightly whether a magnet has a net moment or is an antiferromagnet in 29 of 41, and gave moments to 30 of 43 that have no magnetic order."}, "notes": ["The moments are spins alone, and a site's is that within a sphere whose radius is about 0.4 of its atom's shortest bond.", "The values with spin–orbit coupling rest on a further run, with no atom moved and the spins started along c. All the others leave it out. A small change in an actinide's spin doesn't show that the coupling matters little.", "A partly filled 5f shell has several states in r²SCAN, and a calculation can end in one that is up to 0.1 eV per atom above the lowest, with another gap and another ranking of the magnetic orders.", "The moments on neptunium are the spins alone, without the orbital moment, which opposes the spin and is usually as large or larger. The real moments on neptunium, and their order, may be quite different, or they may vanish.", "r²SCAN puts the filled 5f levels of neptunium too high and the empty ones too low, so the real gap may be much wider than r²SCAN's, as it was by 1.5 to 2 eV in our tests of three dioxides."], "caution": "Some of these results are doubtful; see the notes after them.", "values": {"magnetic_order": "antiferromagnetic", "kind_of_order_is_decided_in_this_method": true, "net_moment_μB_per_formula_unit": 0.0, "site_moments_μB": {"Np": [2.92, -2.92], "I": [0.03, -0.03]}, "with_spin_orbit": {"sizes_of_spin_moments_μB": {"Np": 2.77}}, "without_it_on_the_same_k_points": {"sizes_of_spin_moments_μB": {"Np": 2.92}}, "list_of_orders": [{"order": "the ground state's order (spins opposed in all of the Np–Np pairs at 6.52 Å and half at 7.74 Å)", "energy_meV_per_magnetic_atom": -168}, {"order": "spins opposed in all of the Np–Np pairs at 6.52 Å and all at 7.74 Å", "energy_meV_per_magnetic_atom": -167}, {"order": "spins opposed in none of the Np–Np pairs at 6.52 Å and half at 7.74 Å", "energy_meV_per_magnetic_atom": -0.9}, {"order": "spins opposed in all of the Np–Np pairs at 6.52 Å and none at 7.74 Å", "energy_meV_per_magnetic_atom": -0.5}, {"order": "parallel spins", "energy_meV_per_magnetic_atom": 0}]}, "structure": {"cell": {"a": 13.076, "b": 8.299, "c": 6.525, "beta": 98.62}, "sites": [["Rb", "4i", 0.3422, 0, 0.7079], ["Np", "2a", 0, 0, 0], ["I", "8j", 0.106, 0.2586, 0.7875], ["Cl", "4i", 0.1519, 0, 0.299]], "relaxed_in": "r²SCAN+rVV10", "starting_structure": "a calculated one from the Alexandria database"}, "ground_state": {"method": "r²SCAN+rVV10", "program": "dft", "energy_above_hull_meV_per_atom": 19}, "notes_on_the_results": {"notes": ["By their coarse meshes of k-points, the list's energies can be several meV off.", "Spins are opposed in all of the Np–Np pairs at 6.52 Å and in half at 7.74 Å. The spins form alternating (1 1 −1) layers, 4.9 Å apart. With its spins parallel, the net moment is 3.00 μB per formula unit, which counts the spin outside the spheres too.", "This is the lowest state found from seven collinear starts. The list's distances and energies, per Np, are from rougher runs with fewer k-points, on the structure relaxed from parallel spins. With the full k-points, and relaxed only where that promised a gain, this state lies 1.1 meV per Np below parallel spins. Relaxing this order promised next to no gain, so its structure is the one to which the parallel start relaxed. The list leaves out further states, from +167 up.", "The list's differences are far larger than the final runs', so its states probably have other fillings of the orbitals, and those differences aren't couplings of the spins."]}}